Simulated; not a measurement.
{"formula": "SrMg4Au", "space_group": "Pmma", "property": "surface energy and work function", "of": {"face": "(1 0 1)", "termination": "half a plane of Mg, with Sr at 0.90 Å beneath it as cut"}, "method": {"name": "r²SCAN on a slab", "program": "dft", "known_error": "In our r²SCAN tests, work functions were 0.2 eV too low on average and up to 0.7 (37 faces of 16 crystals), and five elements' mean surface energies within 21% of measurement; compounds' are untested."}, "notes": ["The surface stress is rough: in our test on one face of a metal, it went from 0.8 to 1.9 N/m with the mesh and the thickness.", "The cut leaves half of one plane on each side, and a face that ends in a whole plane can have very different values.", "The cut breaks 21.2 Sr–Mg (3.59 to 3.88 Å), 13.5 Mg–Mg (3.13 to 3.50 Å) and 1.9 Mg–Au (2.69 Å) bonds per nm², for the two new faces together.", "The slab is bare and stoichiometric. A learned potential (PET-OMat) chose its cut and starting positions, from which r²SCAN relaxed it. A reconstruction may have been missed, and no other thickness was tried.", "The values leave out spin–orbit coupling."], "structure": {"cell": {"a": 8.865, "b": 4.379, "c": 7.896}, "sites": [["Sr", "2e", 0.25, 0, 0.4027], ["Mg", "2a", 0, 0, 0], ["Mg", "2f", 0.25, 0.5, 0.0429], ["Mg", "4j", 0.0662, 0.5, 0.7087], ["Au", "2e", 0.25, 0, 0.8066]], "relaxed_in": "r²SCAN", "starting_structure": "a calculated one from the Alexandria database", "slab": {"atoms": 48, "thickness_A": 11.8, "surface_cell": {"a": 4.38, "b": 23.74, "gamma": 90.0}}}, "values": {"surface_energy_J_per_m2": 0.74, "work_function_eV": 3.05, "tensile_surface_stress_averaged_over_directions_N_per_m": 0.5, "outer_atoms_move_out_from_slab_middle_A": {"Mg": -0.12}}, "ground_state": {"method": "r²SCAN", "program": "dft", "energy_above_hull_meV_per_atom": 11, "magnetic_order": "none"}, "notes_on_the_results": {"notes": ["Another cut of this face gives 0.74 J/m², as the mean of its two sides."]}, "run_times": {"this_property": ["The learned potential PET-OMat, first guess at the structure, which DFT may not use (12 atoms): 12 s on 4 vCPUs (AMD EPYC).", "The learned potential PET-OMat, screening and relaxations of candidate slabs, 3 runs (at most 112 atoms): from 52 s (1 face) to 4.6 min (13 faces) on 16 vCPUs (AMD EPYC), summing to 6.4 min.", "r²SCAN relaxation in a fixed cell, 6 runs (cell with vacuum, 4 steps): from 35 s (24 atoms, 45 k-points) to 93 s (48 atoms, 18 k-points) on 16 vCPUs, summing to 6.5 min.", "r²SCAN single point, 11 runs: from 13 s (12 atoms, 728 k-points) to 3.5 min (48 atoms, 52 k-points, cell with vacuum) on 16 vCPUs, summing to 10 min.", "Together these used 6.2 vCPU-hours.", "These runs were for 6 cuts of its faces together."]}}